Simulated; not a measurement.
{"formula": "Cu2(OH)3Cl", "space_group": "P2_1/m", "property": "surface energy and band edges", "of": {"face": "(1 2 1)", "termination": "3 O, with H3Cl at 0.25 Å beneath it as cut"}, "method": {"name": "r²SCAN+rVV10 on a slab, with HSE06 for the band edges that are marked so", "program": "dft", "known_error": "Magnets with a gap are untested, and on ten faces of other crystals ionisation energies were on average 0.8 eV too low in r²SCAN and 0.4 eV off in HSE06, and up to 1.7 and 1.1 too low."}, "notes": ["The slab was started in the crystal's magnetic order, and no other was tried at the face.", "Layers, chains or molecules can stay where the learned potential left them, with forces under the limit, so the outer atoms' moves are unsure.", "The moments are sizes, for each element's outermost atoms, however deep those lie. Each is within a sphere whose radius is about 0.4 of its atom's shortest bond, so a change in that bond at the face changes the value by that alone.", "The cut breaks 7.4 Cu–O (1.91 to 1.99 Å) and 2.5 Cu–Cl (2.82 Å) bonds per nm², besides 2.5 H–Cl (2.24 Å) contacts, for the two new faces together.", "The slab's atoms weren't shaken in DFT, so any distortion that orders the orbitals at the face may have been missed. In our tests with a U on six faces whose ions have a choice of orbitals, shaking lowered two surface energies, by 12 and 23%.", "The slab is bare and stoichiometric. A learned potential (PET-OMat) chose its cut and starting positions, from which r²SCAN+rVV10 relaxed it, with its middle held. A reconstruction may have been missed.", "The remaining notes are on the crystal's structure and ground state.", "A real form can lie above another if it is made at high pressure or temperature. DFT can also misrank two forms, as r²SCAN puts rutile above anatase, and hcp Co above bcc.", "Without a U, the gap in r²SCAN+rVV10 of a compound with moments on an open d shell can be several times too narrow.", "r²SCAN+rVV10 can choose the wrong magnetic order, or give one to a crystal that really has none."], "caution": "Some of these results are doubtful; see the notes after them.", "structure": {"cell": {"a": 5.606, "b": 6.053, "c": 5.674, "beta": 93.36}, "sites": [["Cu", "2a", 0, 0, 0], ["Cu", "2e", 0.5026, 0.25, 0.9866], ["O", "2e", 0.1241, 0.25, 0.1735], ["O", "4f", 0.3157, 0.5056, 0.8572], ["H", "2e", 0.0692, 0.25, 0.3329], ["H", "4f", 0.3001, 0.5314, 0.6868], ["Cl", "2e", 0.7897, 0.25, 0.6235]], "relaxed_in": "r²SCAN+rVV10", "starting_structure": "a measured one from the Crystallography Open Database", "slab": {"atoms": 180, "thickness_A": 23.8, "surface_cell": {"a": 8.21, "b": 9.83, "gamma": 90.6}}}, "values": {"surface_energy_J_per_m2": 0.52, "ionisation_energy_eV": 5.86, "electron_affinity_eV": 4.81, "ionisation_energy_hse06_eV": 7.1, "electron_affinity_hse06_eV": 3.55, "gap_at_face_eV": 1.05, "tensile_surface_stress_averaged_over_directions_N_per_m": 0.5, "outer_atoms_move_out_from_slab_middle_A": {"O": {"least": 0.06, "greatest": 0.4}}, "moment_within_spheres_of_topmost_atoms_μB": {"Cu": 0.65}, "their_moment_within_spheres_in_the_crystal_μB": {"Cu": 0.69}}, "ground_state": {"method": "r²SCAN+rVV10", "program": "dft", "energy_above_hull_meV_per_atom": 6, "magnetic_order": "antiferromagnetic"}, "notes_on_the_results": {"notes": ["Relaxing moves H atoms by up to 1.6 Å, so the values are of a face that has rearranged, and may no longer end as it was cut.", "The remaining notes are on the crystal's structure and ground state.", "The crystal lies 6 meV per atom above another structure of this formula, one from the Materials Project in space group P2_1/c."]}, "run_times": {"this_property": ["The learned potential PET-OMat, first guess at the structure, which DFT may not use (36 atoms): 9 s on 4 vCPUs (Intel Xeon).", "The learned potential PET-OMat, screening and relaxations of candidate slabs, 5 runs: from 10 s (at most 96 atoms) to 13 min (at most 200 atoms, 9 faces) on 16 vCPUs, summing to 27 min.", "r²SCAN+rVV10 relaxation in a fixed cell, 6 runs (spin-polarised, cell with vacuum): from 44 s (72 atoms, 6 k-points, 5 steps) to 4.4 min (252 atoms, 3 k-points, 7 steps) on 16 vCPUs (AMD EPYC), summing to 14 min.", "r²SCAN+rVV10 single point, 11 runs (spin-polarised): from 12 s (36 atoms, 54 k-points) to 4.2 min (180 atoms, 9 k-points, cell with vacuum) on 16 vCPUs (AMD EPYC), summing to 16 min.", "r²SCAN+rVV10 single point with band energies, 4 runs (spin-polarised): from 9 s (36 atoms, 24 k-points, bands at 1 k-point) to 8.4 min (180 atoms, 9 k-points, bands at 17 k-points, cell with vacuum) on 16 vCPUs (AMD EPYC), summing to 19 min.", "HSE06 single point with band energies (36 atoms, 24 k-points, bands at 2 k-points, spin-polarised): 89 s on 16 vCPUs (AMD EPYC).", "HSE06 single point, 3 runs (spin-polarised, cell with vacuum): from 2.5 min (72 atoms, 4 k-points) to 10 min (180 atoms, 2 k-points) on 16 vCPUs (AMD EPYC), summing to 18 min.", "r²SCAN+rVV10 single point (36 atoms, 40 k-points, spin-polarised): 18 s on 16 vCPUs (AMD EPYC).", "Together these used 26 vCPU-hours.", "These runs were for 3 cuts of its faces together."]}}